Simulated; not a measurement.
{"formula": "C11H11N9O3", "space_group": "P-1", "property": "Bader charges", "method": {"name": "r²SCAN+rVV10, with Bader's analysis of the density", "program": "our DFT code", "known_error": "In our tests on over 100 crystals, our DFT code's and VASP's mean charges of an element differed by 0.01 e in the median, and by about 0.3 e at most, in perchlorates, where our DFT code's match a calculation with all the electrons."}, "notes": ["Sites are numbered by element in the order of the structure's list, and are given only where an element's atoms differ by 0.05 e or more.", "A Bader charge is not an oxidation state: in a salt it's usually smaller, and in an alloy it also counts how the atoms share the space.", "Our own script averages the atoms' charges, and gives any maximum of the density on a bond between two like atoms of a non-metal or metalloid to those atoms.", "The remaining notes are on the crystal's structure and ground state.", "In a crystal of molecules, the gap in r²SCAN+rVV10 was typically 35 to 45% narrower than by G₀W₀ in our tests."], "values": {"mean_charges_e": {"C": 0.92, "H": 0.26, "O": -1.24, "N": -1.03}, "charges_of_unlike_sites_e": {"C1": 1.07, "C2": 0.52, "C3": 1.61, "C4": 0.88, "C5": 2.0, "C6": 0.52, "C7": 0.3, "C8": 0.57, "C9": 0.54, "C10": 1.57, "C11": 0.56, "H1": 0.18, "H2": 0.5, "H3": 0.48, "H4": 0.16, "H5": 0.5, "H6": 0.12, "H7": 0.48, "H8": 0.1, "H9": 0.14, "H10": 0.08, "H11": 0.08, "N1": -1.25, "N2": -1.37, "N3": -1.33, "N4": -0.57, "N5": -0.83, "N6": -0.02, "N7": -1.28, "N8": -1.33, "N9": -1.27}, "mean_basin_volumes_Å3": {"C": 7.4, "H": 4.6, "O": 17.4, "N": 13.7}}, "structure": {"cell": {"a": 8.204, "b": 9.12, "c": 10.296, "alpha": 68.02, "beta": 91.91, "gamma": 63.16}, "sites": [["C", "2i", 0.0154, 0.2437, 0.4004], ["C", "2i", 0.0137, 0.49, 0.2569], ["C", "2i", 0.0271, 0.3185, 0.8023], ["C", "2i", 0.1162, 0.3576, 0.2108], ["C", "2i", 0.1882, 0.0444, 0.2827], ["C", "2i", 0.2895, 0.6889, 0.8638], ["C", "2i", 0.3478, 0.9119, 0.128], ["C", "2i", 0.3812, 0.5297, 0.8451], ["C", "2i", 0.388, 0.8306, 0.677], ["C", "2i", 0.4059, 0.3414, 0.4503], ["C", "2i", 0.4807, 0.6703, 0.6604], ["H", "2i", 0.0099, 0.8516, 0.5148], ["H", "2i", 0.1754, 0.0847, 0.7759], ["H", "2i", 0.2003, 0.2666, 0.6643], ["H", "2i", 0.2139, 0.6938, 0.9483], ["H", "2i", 0.2231, 0.527, 0.5135], ["H", "2i", 0.239, 0.8791, 0.1101], ["H", "2i", 0.3203, 0.6114, 0.3735], ["H", "2i", 0.3767, 0.4084, 0.9133], ["H", "2i", 0.3937, 0.9516, 0.6089], ["H", "2i", 0.392, 0.9564, 0.0292], ["H", "2i", 0.4668, 0.7929, 0.2145], ["O", "2i", 0.0449, 0.7384, 0.1019], ["O", "2i", 0.1774, 0.9108, 0.3553], ["O", "2i", 0.4, 0.206, 0.5352], ["N", "2i", 0.0458, 0.5848, 0.6268], ["N", "2i", 0.1139, 0.2019, 0.304], ["N", "2i", 0.1452, 0.2164, 0.7447], ["N", "2i", 0.2071, 0.3553, 0.1037], ["N", "2i", 0.2707, 0.0625, 0.1683], ["N", "2i", 0.283, 0.2122, 0.0836], ["N", "2i", 0.2924, 0.8395, 0.7791], ["N", "2i", 0.3124, 0.5058, 0.4473], ["N", "2i", 0.4766, 0.5203, 0.7441]], "relaxed_in": "r²SCAN+rVV10", "starting_structure": "a measured one from the Crystallography Open Database"}, "ground_state": {"method": "r²SCAN+rVV10", "program": "our DFT code", "energy_above_hull_meV_per_atom": 229, "magnetic_order": "none"}, "notes_on_the_results": {"notes": ["The remaining notes are on the crystal's structure and ground state.", "Its volume ends 8% smaller than in the measured structure from which it began. The calculation leaves out thermal and zero-point expansion."]}, "run_times": {"this_property": ["Our DFT code, r²SCAN+rVV10 single point with Bader charges (68 atoms, 80 k-points): 52 s on 16 vCPUs (Intel Xeon)."]}}